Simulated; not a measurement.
{"formula": "BeO", "space_group": "P4_2/mnm", "property": "point defect", "of": {"defect": "Ga on Be's site"}, "method": {"name": "HSE06 supercell at one k-point, with the atoms held where r²SCAN left them after a search in PBEsol, and corrected for its size", "program": "VASP 6.6.1, with our DFT code for the band gap and the permittivities, and pydefect 0.10.1 for the correction", "known_error": "Twenty donors' levels were 0.13 eV from measured ones on average, but the eight deeper than 0.1 eV were 0.3 off and the worst 1.2."}, "notes": ["Charges from +1 to −3 were calculated, in a supercell of 128 atoms whose images lie 10.7 Å apart. There, at one mean-value k-point, away from Γ, VASP relaxed 18 defect structures with PBEsol, and then, with r²SCAN, the best at each charge that the defect held. A relaxation stops, often at its first step in the second functional, once it is predicted to gain under 4 meV more in the first or 8 meV in the second, and that gain is counted. One that runs out of steps may have up to 50 meV left. The size correction (after Kumagai and Oba) uses a static permittivity of 5.7 to 7.3 by axis.", "Only the nearest neighbours are listed, so longer bonds may be left out.", "The remaining notes are on the crystal's structure and ground state.", "A real form can lie above another if it is made at high pressure or temperature. DFT can also misrank two forms, as r²SCAN puts rutile above anatase, and hcp Co above bcc.", "The gap in r²SCAN is typically 20 to 30% too narrow, by our tests."], "caution": "Some of these results are doubtful; see the notes after them.", "structure": {"cell": {"a": 4.604, "c": 2.683}, "sites": [["Be", "4f", 0.1733, 0.1733, 0], ["O", "4g", 0.1889, 0.8111, 0]], "relaxed_in": "r²SCAN", "starting_structure": "a calculated one from the Materials Project"}, "values": {"host_band_gap_eV": 9.14, "stable_charges": [1, -1, -3], "transition_levels": [{"charges": "+1/-1", "above_valence_band_eV": 6.57, "below_conduction_band_eV": 2.57}, {"charges": "-1/-3", "above_valence_band_eV": 8.26, "below_conduction_band_eV": 0.88}]}, "ground_state": {"method": "r²SCAN", "program": "our DFT code", "energy_above_hull_meV_per_atom": 15, "magnetic_order": "none"}, "notes_on_the_results": {"notes": ["VASP then ran HSE06 on five of the defect's structures and on the perfect cell, with the atoms held. Those are the states that were stable in r²SCAN or might become so, and the hybrid hasn't tested any other charge. The valence-band top is the perfect cell's highest level, moved by r²SCAN's step from its k-point to the true top, and the gap of 9.1 eV is HSE06's by our DFT code.", "As the Fermi level rises through the gap, the defect's charge goes from +1 to −1, then −3. (+1/−1) lies 6.57 eV above the valence-band top and 2.57 eV below the conduction-band bottom. It takes more than one electron at once (negative U), and there the charge 0 lies 0.21 eV higher. (−1/−3) lies 8.26 eV above the valence-band top and 0.88 eV below the conduction-band bottom. It takes more than one electron at once (negative U), and there the charge −2 lies 0.44 eV higher.", "Counting from the valence-band top, the study from r²SCAN's energies, in the same gap, has (+1/−1) at 6.59 eV; (−1/−3) at 8.35 eV.", "At a charge of +1, it has 4 O at 1.78 to 1.84 Å, where Be had 4 O at 1.61 to 1.67 Å. At a charge of −1, it has 3 O at 1.92 to 2.14 Å, where Be had 4 O at 1.61 to 1.67 Å (of which 1 O is now 2.35 Å away), and lies 0.5 Å off the site, and one O atom has moved 0.9 Å away from the defect's site. At a charge of −3, it has 2 O at 1.97 Å and 2 Be at 2.31 to 2.35 Å, where Be had 4 O at 1.61 to 1.67 Å (of which 2 O are now 2.39 to 2.73 Å away), and lies 0.3 Å off the site, and 2 O atoms have moved 0.9 Å away from the defect's site.", "HSE06 often makes so wide a gap too narrow, by a few tenths of an eV or, in the widest, by over 2 eV, so levels may lie further from one edge or both than is given, and one just inside the true gap may be missed.", "The remaining notes are on the crystal's structure and ground state.", "The crystal lies 15 meV per atom above another structure of this formula, a measured one (COD 9008861) in space group P6_3mc."]}, "run_times": {"this_property": ["Our DFT code, r²SCAN single point (8 atoms, 160 k-points): 4 s on 4 vCPUs (AMD EPYC).", "Our DFT code, HSE06 single point with band energies (8 atoms, 108 k-points, bands at 1 k-point): 7 s on 16 vCPUs (AMD EPYC).", "Our DFT code, r²SCAN single point with band energies (8 atoms, 539 k-points, bands at 4 k-points): 5 s on 4 vCPUs (AMD EPYC).", "Our DFT code, r²SCAN DFPT Γ-point phonons, permittivity and Born charges with their ground state (8 atoms, 160 k-points, further k-points of its own for the field's response): 12 s on 4 vCPUs (AMD EPYC).", "pydefect, finite-size charge corrections, 23 runs: 2 to 3 s each on 4 vCPUs, summing to 49 s.", "Its runs, timed or not, include those on the perfect crystal, and the semilocal search for the defect's structures."]}}